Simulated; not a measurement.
{"formula": "Li2MnCrF6", "space_group": "P1", "property": "band gap", "method": {"name": "HSE06, without phonons or spin–orbit coupling", "program": "dft", "known_error": "In our tests on 44 magnetic insulators of 3d metals, HSE06 missed the measured gap, mostly an edge of absorption, by 0.7 eV on average, and was usually too wide."}, "notes": ["The least direct gap is taken within one spin.", "Excitations within a partly filled d shell can absorb light far below this gap.", "Coordinates of k are in the reciprocal axes of the conventional cell.", "The remaining notes are on the crystal's structure and ground state.", "r²SCAN+U can choose the wrong magnetic order, or give one to a crystal that really has none."], "caution": "The crystal's structure or ground state is in some doubt; see the notes after the results.", "values": {"band_gap_eV": 3.99, "gap_type": "between opposite spins", "valence_top_at": "zone-boundary point k = (0.5, 0, 0)", "conduction_bottom_at": "Γ", "least_direct_gap_eV": 4.45, "least_direct_gap_at": "zone-boundary point k = (0, 0.5, 0)", "sizes_of_the_largest_moments_within_atomic_spheres_μB": {"Mn": 4.25, "Cr": 3.12}}, "structure": {"cell": {"a": 5.127, "b": 5.226, "c": 5.447, "alpha": 64.71, "beta": 90.06, "gamma": 62.09}, "sites": [["Li", "1a", 0, 0, 0], ["Li", "1a", 0.475, 0.9854, 0.5018], ["Mn", "1a", 0.2628, 0.4443, 0.8558], ["Cr", "1a", 0.7625, 0.4381, 0.3553], ["F", "1a", 0.0071, 0.6012, 0.13], ["F", "1a", 0.1959, 0.9168, 0.7029], ["F", "1a", 0.3254, 0.9895, 0.1698], ["F", "1a", 0.5383, 0.2595, 0.6125], ["F", "1a", 0.6849, 0.2564, 0.1285], ["F", "1a", 0.8474, 0.5747, 0.6251]], "relaxed_in": "r²SCAN+U (U = 1.7 eV on Mn and 1 eV on Cr)", "starting_structure": "a calculated one from the Alexandria database"}, "ground_state": {"method": "r²SCAN+U", "program": "dft", "energy_above_hull_meV_per_atom": 54, "band_gap_eV": 2.42, "magnetic_order": "ferrimagnetic"}, "notes_on_the_results": {"notes": ["The valence top is in the minority spin, and the conduction bottom in the other.", "The remaining notes are on the crystal's structure and ground state.", "The lowest calculated mixture of competing phases rests on the fitted energy of Cr, with which that metal's compounds are usually off by 0.1 eV for each of its atoms, and seldom by over 0.3. Alloys and other metal-rich compounds of Cr are left out in r²SCAN+U, and one of them might lower the mixture."]}, "run_times": {"this_property": ["HSE06 single point with band energies (10 atoms, 4×4×4 k-mesh, bands at 2 k-points, spin-polarised): 28 s on 16 vCPUs (Intel Xeon)."]}}